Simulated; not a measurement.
{"fragment": "SiFI3", "formula": "SiFI3", "face": "CoSi₂(110)", "about": "Part of a network of reactions for the thermal atomic layer deposition of CoSi2 on itself. The slab was cut from the crystal at rev-vdW-DF2's lattice (a = 5.349 Å), and is 7.6 Å thick, with its lowest 60% of atoms held and Co and Si outermost. In rev-vdW-DF2 its surface energy is 16% above that of the lowest face that was tried, (111), at chemical potentials midway between those of the film's equilibria with its two neighbouring solids. In rev-vdW-DF2's tests of this slab with Cl, CO and an adatom, a finer k-mesh than the energies' moved an energy of adsorption by up to 0.03 eV (1.8%), a wider cell (where the site was the same) by 0.02 eV (1.3%), and more held layers by 0.03 eV (1.8%), where the percentages are of those energies' mean size.", "method": "Plane-wave PAW DFT. rev-vdW-DF2 made the structures and vibrations, from starts that learned potentials proposed, and r²SCAN+rVV10, optB88-vdW and RPBE are single points on those structures. optB88-vdW is close kin to rev-vdW-DF2, so their agreement shows little, and RPBE has no dispersion, so it binds large fragments too weakly. A star marks what is adsorbed. Each fragment is alone in its cell on a clean face, where a film that grows is crowded and rough. Energies are electronic, with no zero-point energy unless they say so. The slab is Co30Si60, with its lowest 54 atoms held, in a cell of 1.21 nm² by 27.5 Å, with a dipole correction. Its k-mesh is 2×2 shifted for structures and 3×3 shifted for energies, which are extrapolated from a Gaussian smearing of 0.2 eV. Each energy had a search for lower electronic states. rev-vdW-DF2's also tested for a magnet, and the other methods have spin only where it found one. Free molecules and solids were relaxed in rev-vdW-DF2 too, in cells and meshes of their own, and each method has one cutoff for them and the slab. Atoms count as bonded within 1.22 times the sum of their covalent radii plus 0.1 Å, and hollows of different stacking aren't told apart. Wavenumbers are with the slab held still, so by the reduced mass the stretch of a bond to one of its atoms is too low, by up to about half where that atom is much the lighter.", "search": "The learned potential PET-MAD relaxed 112 starts, which were made by bringing the free molecule down onto the face, so a form that lies behind a barrier isn't among them. It then tried 96 changes to the lowest. Another learned potential relaxed 144 more starts. DFT relaxed 5 of the proposed structures.", "known_errors": ["Against 9 binding energies of H, O and small molecules on Ru, Rh and Ir, derived from measurements, the mean absolute error was 0.33 eV (29% of the mean size) in rev-vdW-DF2, 0.49 (43%) in r²SCAN+rVV10, 0.33 (29%) in optB88-vdW and 0.29 (25%) in RPBE. In rev-vdW-DF2, all of them were too strong. RPBE's error is mostly that of NH₃ and two alkanes, which it binds too weakly or not at all. In rev-vdW-DF2, 7 differences between them of over 0.2 eV (0.61 on average) were 25% off, and 100% had the right sign. So rev-vdW-DF2 missed our pass mark (0.2 eV and 25%, with differences under 50% off and 85% right in sign). Trends between faces are barely tested. No measured case had a halogen, a precursor or a large ligand, or was on Mo or a compound.", "A random 75 early fragments were searched again, about three times as hard and from another seed. In rev-vdW-DF2 that found a state over 0.1 eV lower (3% of a mean formation energy) in 6 of them, by at most 0.8 eV. The larger ones among them had had about 50 to 65 starts on PET-MAD, where later ones have 112."], "adsorption_energy_eV": {"reaction": "SiFI3(g) → SiFI3*", "rev-vdW-DF2": -1.04, "r²SCAN+rVV10": -1.15, "optB88-vdW": -1.1, "RPBE": 0.21, "range": "1.36 eV, 155% of their mean size (0.11 eV without RPBE)", "signs": "differ, but only by RPBE's"}, "formation_energy_eV": {"reaction": "HF(g) + SiH4(g) + 3 HI(g) → SiFI3* + 4 H2(g)", "rev-vdW-DF2": -4.21, "r²SCAN+rVV10": -4.48, "optB88-vdW": -4.38, "RPBE": -2.6, "range": "1.88 eV, 48% of their mean size (0.27 eV without RPBE)", "signs": "agree"}, "desorption": {"about": "Whole, by detailed balance with an ideal gas, assuming that every collision sticks with no barrier, on 15 sites a nm². It may react sooner. The adsorbate's atoms vibrate harmonically on a rigid slab, with imaginary modes and those under 50 cm⁻¹ raised to that, which understates the entropy of what is loosely bound.", "°C": [200, 300, 400], "rev-vdW-DF2_zero_point_change_on_adsorbing_eV": 0.01, "free_energy_of_adsorption_at_10_Pa_eV": {"rev-vdW-DF2": [0.31, 0.57, 0.84], "r²SCAN+rVV10": [0.2, 0.47, 0.73], "optB88-vdW": [0.25, 0.52, 0.78]}, "log10_rate_constant_per_s": {"rev-vdW-DF2": [6.9, 8.6, 9.8], "r²SCAN+rVV10": [5.7, 7.7, 9.0], "optB88-vdW": [6.2, 8.1, 9.4], "range": [1.2, 0.9, 0.8]}, "unbound_at_this_structure_or_too_weakly_bound_for_a_rate_in": ["RPBE"]}, "in_rev-vdW-DF2": {"bonded": "I to 1 Co (×2)", "bonds_to_the_slab_Å": {"I4–Co(s)": [2.69], "I5–Co(s)": [2.69]}, "own_bonds_Å": {"F1–Si2": 1.6, "Si2–I3": 2.45, "Si2–I4": 2.5, "Si2–I5": 2.5}, "bader_charge_e": 0.11, "bader_charges_e": {"F1": -0.85, "Si2": 1.89, "I3": -0.38, "I4": -0.28, "I5": -0.28}, "work_function_eV": {"clean": 5.09, "with_it": 4.59}, "d_band_centre_of_the_bonded_atoms_when_clean_eV": -1.17, "largest_move_of_a_slab_atom_Å": 0.19, "wavenumbers_cm-1": "14 24 25 36 59 63 70 75 106 151 159 185 358 388 848", "poses_and_their_eV_above_it_on_the_structures_mesh": [["I to 1 Co (×2)", 0.0], ["I to 1 Co (×2)", 0.09]], "structure_Å": "F1 0.00 0.00 5.30; Si2 0.26 0.09 3.72; I3 2.52 0.90 3.26; I4 -1.45 1.65 2.77; I5 -0.08 -2.20 2.78; Co(s) -1.02 1.63 0.12; Co(s) 0.24 -1.91 0.12"}, "run_times": ["a search for a fragment's poses with the learned potential PET-MAD (95 atoms): 1,258 s on 16 vCPUs (Intel Xeon).", "relaxations with a learned potential, and not DFT (95 atoms): 22 s on one shared H100.", "rev-vdW-DF2 relaxation of a slab, 6 runs (90 to 95 atoms): 25 to 234 s each on 16 vCPUs (AMD EPYC).", "rev-vdW-DF2 single point on a slab, with a search for lower electronic states, 3 runs (90 to 95 atoms): 54 to 1,159 s each on 16 vCPUs (Intel Xeon).", "r²SCAN+rVV10 single point on a slab, with a search for lower electronic states, 2 runs (90 to 95 atoms): 197 to 262 s each on 16 vCPUs (AMD EPYC, Intel Xeon).", "optB88-vdW single point on a slab, with a search for lower electronic states, 2 runs (90 to 95 atoms): 86 to 100 s each on 16 vCPUs (AMD EPYC, Intel Xeon).", "RPBE single point on a slab, with a search for lower electronic states, 2 runs (90 to 95 atoms): 65 to 87 s each on 16 vCPUs (AMD EPYC, Intel Xeon).", "rev-vdW-DF2 force constants of an adsorbate by finite differences in the DFT code (95 atoms): 443 s on 16 vCPUs (AMD EPYC)."]}